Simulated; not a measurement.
{"formula": "Rh2CrAl", "space_group": "Fm-3m", "property": "relaxed structure and formation energy", "method": {"name": "r²SCAN", "program": "dft", "known_error": "On magnetic metals in our tests, it missed measured formation enthalpies by 0.08 eV per atom and volumes by 2% on average. Its competing phases and elements may have used any of our builds. Put on one zero, their energies agreed within 0.13 meV per atom in nine of ten, but about one magnetic run in fifty ended in another state."}, "notes": ["The hull is built from a list of measured and predicted phases of these elements, in the same method. Most of those were relaxed by a learned potential and then loosely by DFT, which in a few left the potential's cell as it was.", "In our tests the cohesive energies of 22 transition metals missed by 0.4 eV per atom on average, and a compound carries its elements' errors in proportion.", "The states at the Fermi level are averaged over about 0.1 eV.", "Our list of phases has no other structure of this formula, so none was compared.", "r²SCAN puts the magnetic metals Cr, Fe and Co too low in energy beside many of their compounds, so one that has been made can seem unstable, most of all where that element is among its competing phases. In our tests, the formation energies of CoSb, Co₂P, Zr₂Co, HfCo₂, FeGe, FeSi and Cr₃Si lay about 0.1 to 0.2 eV per atom above measured ones, but those of Pt's alloys with Cr or Fe (CrPt₃, FePt, FePt₃ and Fe₃Pt) lay about as far below.", "r²SCAN can give a metal moments that are too large, or that the real one lacks, and can choose the wrong order."], "caution": "Some of these results are doubtful; see the notes after them.", "values": {"formation_energy_eV_per_atom": -0.645, "energy_above_hull_meV_per_atom": 17, "cohesive_energy_eV_per_atom": 5.13, "band_gap_eV": 0.0, "states_at_fermi_level_per_eV_per_atom": 1.03, "unenhanced_sommerfeld_coefficient_mJ_per_K2_per_mol_of_atoms": 2.43, "density_g_per_cm3": 8.72, "volume_Å3_per_atom": 13.55, "magnetic_order": "antiferromagnetic", "kind_of_order_is_decided_in_this_method": true, "net_moment_μB_per_formula_unit": 0.0, "dimensions_of_bonding": 3, "is_polar": false, "nearest_neighbours_Å": {"Rh–Al": 2.6, "Rh–Cr": 2.6}, "neighbours": {"Rh": "4 Cr at 2.60 Å, 4 Al at 2.60 Å and 6 Rh at 3.00 Å", "Cr": "8 Rh at 2.60 Å and 6 Al at 3.00 Å", "Al": "8 Rh at 2.60 Å and 6 Cr at 3.00 Å"}, "lowest_mixture_of_other_formulas": [{"formula": "CrRh6Al5", "space_group": "Immm", "share_of_atoms": 0.6, "formation_energy_eV_per_atom": -1.003, "structure_is_by_analogy": true}, {"formula": "CrRh", "space_group": "P4/mmm", "share_of_atoms": 0.4, "formation_energy_eV_per_atom": -0.15, "structure_is_by_analogy": true}], "energy_above_that_mixture_meV_per_atom": 17}, "structure": {"cell": {"a": 6.007}, "sites": [["Rh", "8c", 0.25, 0.25, 0.25], ["Cr", "4a", 0, 0, 0], ["Al", "4b", 0.5, 0.5, 0.5]], "relaxed_in": "r²SCAN", "before_relaxation": {"source": "a calculated one from the Alexandria database", "space_group": "I4/mmm", "cell": {"a": 4.037, "c": 6.738}, "sites": [["Rh", "4d", 0, 0.5, 0.25], ["Cr", "2a", 0, 0, 0], ["Al", "2b", 0, 0, 0.5]]}}, "notes_on_the_results": {"notes": ["DFT reaches this structure both by itself and after a learned potential has taken the relaxation's first steps. No distortion of lower symmetry was looked for, except any that an order of spins or orbitals brings, so the crystal may be unstable against one.", "The crystal's relaxation began in space group I4/mmm with 4 atoms in the primitive cell, and ended within 0.03 Å of the higher symmetry of space group Fm-3m.", "The formation energy is relative to fcc Rh, antiferromagnetic bcc Cr and fcc Al.", "The relaxed crystal is itself among the listed phases, one built by analogy with a form of Rh₂CrGa.", "In its magnetic order, a distortion strains the crystal by up to 0.2%, which is averaged out in the structure that is given."]}, "run_times": {"relaxation_and_ground_state": ["The learned potential PET-OMat, first guess at the structure, which DFT may not use (4 atoms): 7 s on 4 vCPUs (AMD EPYC).", "r²SCAN single point, 12 runs: from 3 s (4 atoms, 9×9×9 k-mesh, spin-polarised, light settings) to 17 s (8 atoms, 512 k-points, spin-polarised, light settings) on 4 vCPUs (Intel Xeon), summing to 2.0 min.", "r²SCAN single point, 3 runs (spin-polarised, light settings): from 5 s (8 atoms, 512 k-points) to 14 s (8 atoms, 500 k-points) on 16 vCPUs, summing to 32 s.", "r²SCAN relaxation, 3 runs (4 atoms, spin-polarised): from 8 s (7×7×7 k-mesh, 2 steps) to 19 s (245 k-points, 8 steps) on 4 vCPUs (Intel Xeon), summing to 46 s.", "r²SCAN relaxation, 3 runs (spin-polarised): from 6 s (4 atoms, 16×16×16 k-mesh, 4 steps) to 45 s (8 atoms, 800 k-points, 5 steps) on 16 vCPUs, summing to 77 s.", "r²SCAN single point with band energies (8 atoms, 800 k-points, bands at 554 k-points, spin-polarised): 77 s on 16 vCPUs (Intel Xeon).", "Together these used 61 vCPU-minutes."]}}